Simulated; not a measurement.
{"formula": "Gd5Si3", "space_group": "P6_3/mcm", "property": "relaxed structure and ground state", "method": {"name": "rVV10", "program": "VASP 6.6.1", "in_general": "The crystal is relaxed with density functional theory in VASP, a plane-wave PAW code, using rVV10, a nonlocal van der Waals functional, with spin. DFT starts from a learned potential's guess (PET-MAD or PET-OMat) where that lies near the starting structure, and from the starting structure too where the guess goes far. A few collinear magnetic orders are tried wherever a moment survives, and the relaxation keeps the starting symmetry unless such an order lowers it. All this is at 0 K, for perfectly ordered crystals, without zero-point energy, spin–orbit coupling or a Hubbard U. VASP gives the energies, forces and stresses, and our own optimiser moves the atoms and the cell, with the stress corrected for the finite cutoff."}, "values": {"volume_Å3_per_atom": 25.73, "density_g_per_cm3": 7.02, "formation_energy_eV_per_atom": -0.61, "band_gap_eV": 0.0, "magnetic_order": "ferromagnetic", "net_spin_moment_μB_per_formula_unit": 37.25, "largest_atomic_spin_moment_μB": 7.14}, "structure": {"cell": {"a": 8.599, "c": 6.427}, "sites": [["Gd", "4d", "1/3", "2/3", 0], ["Gd", "6g", 0.2538, 0, 0.25], ["Si", "6g", 0.611, 0, 0.25]], "relaxed_in": "rVV10", "starting_structure": "a measured one from the Crystallography Open Database", "before_relaxation": {"space_group": "P6_3/mcm", "cell": {"a": 8.513, "c": 6.421}, "sites": [["Gd", "4d", "1/3", "2/3", 0], ["Gd", "6g", 0.2424, 0, 0.25], ["Si", "6g", 0.6044, 0, 0.25]]}}, "measured": ["Measured at an unlisted temperature: a = 8.513 Å and c = 6.421 Å (Journal of Solid State Chemistry 177, 415, 2004; COD 1533596). The relaxed volume is 2.1% larger. In the measured cell, the relaxed fractional coordinates put every atom within 0.10 Å of its measured place."], "notes_on_the_results": {"notes": ["Relaxed Gd₅Si₃: space group P6_3/mcm, 16 atoms in the primitive cell, 25.73 Å³ per atom, 7.02 g/cm³", "Neighbours: Gd1 has 6 Si at 3.11 Å and 8 Gd (2 at 3.21 and 6 at 3.64 Å). Gd2 has 5 Si (2 at 2.94, 1 at 3.07 and 2 at 3.42 Å) and 10 Gd (4 at 3.64, 2 at 3.78 and 4 at 3.88 Å). Si has 9 Gd at 2.94 to 3.42 Å. The shortest Si–Si distance is 3.74 Å.", "Formation energy: −0.610 eV per atom, from hcp Gd (space group P6_3/mmc, antiferromagnetic in rVV10, unlike the real metal) and Si (space group Fd-3m).", "Magnetism: ferromagnetic, with a net moment of 37.25 μB per formula unit (μ₀M = 2.109 T). The moments within atomic spheres, whose radii are about 0.4 of each atom's shortest bond and so grow with it, are Gd1 7.14, Gd2 7.11, Si −0.10 μB.", "This is the lowest state found from 11 collinear starts. On the structure relaxed from parallel spins, rougher runs with fewer k-points give the states these energies in meV per Gd, by the share of pairs that are opposed: parallel, 0; all of Gd1–Gd1 at 3.21 Å, half of Gd1–Gd2 at 3.64 Å and 2/3 of Gd2–Gd2 at 3.78 Å, +25; half of Gd1–Gd1 at 3.21 Å, 1/4 of Gd1–Gd2 at 3.64 Å and 2/3 of Gd2–Gd2 at 3.78 Å, +26. With each relaxed and with the full k-points, the best other state lies 22 meV per Gd higher. The list leaves out further states, from +29 up.", "Band gap (rVV10): none, so it is a metal. The density of states at the Fermi level, averaged over about 0.1 eV, is 0.70 per eV per atom. Its spin polarisation is 10%, in favour of the majority spin."]}, "run_times": {"this_calculation": ["VASP, rVV10 single point, 15 runs (spin-polarised): from 4.1 min (16 atoms, 80 k-points, light settings) to 6.8 h (32 atoms, 48 k-points, light settings) on 32 vCPUs, summing to 13 h.", "The learned potential PET-OMat, finite-difference Hessian to precondition DFT's relaxation, 2 runs (16 atoms): 8 to 13 s each on 4 vCPUs (AMD EPYC).", "VASP, rVV10 relaxation, 2 runs (16 atoms, 80 k-points, spin-polarised): 29 min (4 steps) and 83 min (6 steps) on 32 vCPUs (AMD EPYC).", "VASP, rVV10 single point with band energies (16 atoms, 150 k-points, bands at 35 k-points, spin-polarised): 16 min on 32 vCPUs (AMD EPYC).", "Together these used 482 vCPU-hours."]}}